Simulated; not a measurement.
{"formula": "AlSb", "space_group": "F-43m", "property": "a dopant's or impurity's charge states, levels and formation energy", "of": {"defect": "C on Sb's site"}, "series": ["Guests on Sb's site in AlSb (F-43m)", "C on Sb's site in different crystals"], "results": {"r²SCAN+rVV10": {"method": {"name": "r²SCAN+rVV10 supercell at one k-point, searched from several starting structures in PBEsol, corrected for its size, and set against HSE06's band edges, with the energies of the states that are stable or nearly so from a larger supercell of 128 atoms at four k-points", "program": "VASP 6.6.1 for the supercells and the alignment of the band edges, and our DFT code for the host's permittivities, gap in HSE06 and competing phases, with our own scripts for the search, the relaxations and the size correction", "known_error": "As it's run here, 23 levels of single acceptors were 0.20 eV from measured ones on average, or 48% of their mean depth, and mostly too deep. It gave no value for 1 more, which may be the harder ones. The tests of the method as it's run here weren't blind: the calculation, and our rules for which values count, were refined after results on those cases had been seen, though nothing was fitted to them. With earlier builds and no larger supercell, a blind test missed our pass mark on 15 acceptors, whose depths were 0.20 eV from measured ones on average (75% of the mean depth), and mostly too large. Formation energies were checked only for 8 interstitial 3d metals in Si, and were 0.43 eV (16%) from measured ones on average, and mostly too low.", "formation_energies": "They are VASP's, all raised by 0.12 eV, which is our DFT code's difference from it on single points at a charge of −1, each with its own elements. That is because VASP's PAW files here are lighter."}, "values": {"host_band_gap_in_HSE06_eV": 1.76, "stable_charges": [0, -1], "transition_levels": [{"charges": "0/-1", "rests_on": "a hydrogen-like model with r²SCAN's band mass", "above_valence_band_eV": 0.06, "below_conduction_band_eV": 1.7, "kind": "shallow acceptor"}], "formation_energy_with_fermi_level_at_valence_band_top_eV": {"0": 2.39, "-1": 2.45, "-2": 4.57}, "formation_energy_with_fermi_level_in_mid_gap_eV": 1.57, "growth_for_these_energies": {"favours_the_defect": "most", "chemical_potentials_from_elements_at_0_K_eV": {"C": 0.0, "Sb": -0.09}, "in_equilibrium_with": ["elemental C", "solid Al₄C₃ from the Materials Project"]}}, "bader_charges": {"method": "Bader's partition of r²SCAN+rVV10's density in our DFT code, on VASP's structures and spins, in units of e. They are usually much smaller than formal charges.", "by_the_cell's_charge": {"−1": {"guest": -2.86, "atom_that_it_replaces": -1.84, "nearest_neighbours": [{"element": "Al", "count": 4, "mean_charge": 1.91, "in_the_perfect_crystal": 1.84}]}}}, "second_code": {"method": "Our DFT code repeated the stable states in r²SCAN+rVV10 as single points on VASP's structures and spins, with its own PAW files and its own energies of the elements. It then searched each for a lower electronic state, with the spin free and the atoms held. The structures, the band edges, any change in a larger supercell and any hydrogen-like estimate are taken from the first calculation, so those aren't checked.", "formation_energy_from_the_elements_in_mid_gap": {"VASP_eV": 1.54, "dft_eV": 1.66, "difference_as_percent": 7.7}, "search_by_charge": {"−1": "It found no state more than 0.05 eV lower."}}}, "HSE06": {"method": {"name": "HSE06 supercell at one k-point, with the atoms relaxed from where r²SCAN+rVV10 left them after a search in PBEsol, and corrected for its size, with r²SCAN+rVV10's changes of energy in a larger supercell of 128 atoms at four k-points", "program": "Our DFT code, after the semilocal runs in VASP 6.6.1, with our own scripts for the search, the relaxations and the size correction", "known_error": "As it's run here, 22 levels of single acceptors were 0.12 eV from measured ones on average, or 29% of their mean depth. It gave no value for 2 more, which may be the harder ones. The tests of the method as it's run here weren't blind: the calculation, and our rules for which values count, were refined after results on those cases had been seen, though nothing was fitted to them."}, "values": {"host_band_gap_eV": 1.76, "stable_charges": [0, -1], "transition_levels": [{"charges": "0/-1", "rests_on": "a hydrogen-like model with r²SCAN's band mass", "above_valence_band_eV": 0.06, "below_conduction_band_eV": 1.7, "kind": "shallow acceptor"}]}}, "DD-RSH-CAM": {"method": {"name": "DD-RSH-CAM supercell at one k-point, with the atoms relaxed from where r²SCAN+rVV10 left them after a search in PBEsol, and corrected for its size, with r²SCAN+rVV10's changes of energy in a larger supercell of 128 atoms at four k-points", "program": "Our DFT code, after the semilocal runs in VASP 6.6.1, with our own scripts for the search, the relaxations and the size correction", "known_error": "As it's run here, 20 levels of single acceptors were 0.53 eV from measured ones on average, or 122% of their mean depth, and mostly too deep. We count that as a miss. It gave no value for 4 more, which may be the harder ones. The tests of the method as it's run here weren't blind: the calculation, and our rules for which values count, were refined after results on those cases had been seen, though nothing was fitted to them."}, "values": {"host_band_gap_eV": 1.79, "stable_charges": [0, -1], "transition_levels": [{"charges": "0/-1", "rests_on": "a hydrogen-like model with r²SCAN's band mass", "above_valence_band_eV": 0.06, "below_conduction_band_eV": 1.74, "kind": "shallow acceptor"}]}}}, "agreement": "The functionals r²SCAN+rVV10, HSE06 and DD-RSH-CAM agree that this defect can turn negative (an acceptor level), and that it is stable at a charge of 0 and −1. A level counts here however deep it is, and needn't dope the crystal. The one level that can be compared is (0/−1): r²SCAN+rVV10, HSE06 and DD-RSH-CAM make it shallow by the same hydrogen-like model, and differ by under 1% of the gap. These results aren't independent: the hybrids start from r²SCAN+rVV10's structures and spins, or from each other's, and try no other charge, and r²SCAN+rVV10 takes HSE06's band edges.", "formation_energy_from_the_elements_in_mid_gap": {"about": "The guest comes from its element at 0 K, and any atom that it replaces returns to its own, so no compound limits their chemical potentials. The Fermi level is in the middle of HSE06's gap, and each method has its own lowest charge there. The elements have r²SCAN's structures and magnetic orders in each method, but for weak moments and moves worth under 0.05 eV, and any change that r²SCAN found in a larger supercell is added in each. Unless it's noted otherwise, the r²SCAN and rev-vdW-DF2 values are VASP's, shifted by our DFT code's difference from it on single points in r²SCAN. The HSE06 value comes from the same code and supercells as its levels, with no dispersion forces. The rev-vdW-DF2 value comes from single points in VASP on r²SCAN's structures and spins, at each charge within 0.5 eV of the lowest in r²SCAN. HSE06's and rev-vdW-DF2's formation energies haven't been checked against measurements.", "r²SCAN+rVV10": {"program": "VASP, shifted towards our DFT code", "charge": -1, "energy_eV": 1.66}, "HSE06": {"program": "our DFT code", "charge": -1, "energy_eV": 1.84, "by_charge_with_fermi_level_at_valence_band_top_eV": {"−1": 2.71}}, "rev-vdW-DF2": {"program": "VASP, shifted towards our DFT code", "charge": -1, "energy_eV": 1.16}, "agreement": {"on_the_sign": "they agree", "spread_eV": 0.68, "spread_as_percent_of_the_mean_size": 44}}, "explaining_quantities": {"about": "These are for the first supercell, and the charges that came out stable, except those whose energy is only an estimate. Each functional relaxes from the last one's structure, and stops once it's predicted to gain under 8 meV more (16 in r²SCAN, after its first step), so distances may be a few hundredths of an Å off its own minimum, or still the last one's. One k-point can split bonds that should be equal, by as much as 6% for a soft centre in a narrow gap, and so a splitting of that size doesn't show a real distortion. A guest's move off its site may be false too. Orbitals are Kohn–Sham ones at the supercell's one k-point, which misses the band edges, and count from that functional's own valence-band top with no correction for the cell's charge, so they aren't transition levels. The nearest atoms needn't all be bonded.", "host_band_edges_on_r²SCAN+rVV10's_structure_with_the_mean_potentials_aligned": {"r²SCAN+rVV10": {"valence_band_top_eV": 0.0, "conduction_band_bottom_eV": 1.42}, "HSE06": {"valence_band_top_eV": -0.26, "conduction_band_bottom_eV": 1.49}}, "host_static_permittivity_in_r²SCAN_principal_values": [11.5, 11.5, 11.5], "r²SCAN+rVV10": {"moments_and_shares": "within VASP's atomic spheres", "nearest_atoms_of_the_replaced_atom_Å": {"Al": [2.67, 2.67, 2.67, 2.67]}, "by_charge": {"-1": {"no_atom_moved_in_this_functional": true, "nearest_atoms_Å": {"Al": [2.06, 2.06, 2.07, 2.07]}, "guest_off_its_site_Å": 0.01, "largest_move_of_a_host_atom_Å": 0.61, "the_cell's_moment_μB": 0, "highest_filled_orbital": {"eV": 0.0, "percent_on_the_guest": 1}, "lowest_empty_orbital": {"eV": 1.48, "percent_on_the_guest": 15}}}}, "HSE06": {"moments_and_shares": "Hirshfeld's and Voronoi's, in our DFT code", "nearest_atoms_of_the_replaced_atom_Å": {"Al": [2.67, 2.67, 2.67, 2.67]}, "by_charge": {"-1": {"nearest_atoms_Å": {"Al": [2.06, 2.06, 2.07, 2.07]}, "guest_off_its_site_Å": 0.01, "largest_move_of_a_host_atom_Å": 0.6, "the_cell's_moment_μB": 0, "highest_filled_orbital": {"eV": -0.04, "percent_on_the_guest": 1}, "lowest_empty_orbital": {"eV": 1.88, "percent_on_the_guest": 8}}}}, "DD-RSH-CAM": {"moments_and_shares": "Hirshfeld's and Voronoi's, in our DFT code", "nearest_atoms_of_the_replaced_atom_Å": {"Al": [2.67, 2.67, 2.67, 2.67]}, "by_charge": {"-1": {"nearest_atoms_Å": {"Al": [2.06, 2.06, 2.07, 2.07]}, "guest_off_its_site_Å": 0.01, "largest_move_of_a_host_atom_Å": 0.6, "the_cell's_moment_μB": 0, "highest_filled_orbital": {"eV": -0.04, "percent_on_the_guest": 1}, "lowest_empty_orbital": {"eV": 1.89, "percent_on_the_guest": 8}}}}}, "structure": {"host": {"relaxed_in": "r²SCAN+rVV10", "relaxed_by": "our DFT code", "cell": {"a": 6.158}, "sites": [["Al", "4a", 0, 0, 0], ["Sb", "4c", 0.25, 0.25, 0.25]], "starting_structure": "a measured one from the Crystallography Open Database"}, "defect_in_r²SCAN+rVV10": {"supercell_vectors_Å": [[9.237, 0.0, -9.237], [0.0, 9.237, -9.237], [9.237, 9.237, 0.0]], "the_16_nearest_atoms_from_the_guest_by_charge_Å": {"-1": [["Al", 1.19, 1.17, -1.2], ["Al", -1.21, 1.16, 1.19], ["Al", 1.17, -1.22, 1.19], ["Al", -1.2, -1.21, -1.18], ["Sb", 2.98, 2.98, -0.05], ["Sb", 2.97, -0.05, 2.98], ["Sb", -0.07, 2.98, 2.99], ["Sb", 0.04, 2.98, -2.99], ["Sb", 2.99, 0.02, -2.99], ["Sb", -2.99, -0.05, -2.98], ["Sb", 2.98, -3.0, 0.03], ["Sb", -0.03, -3.0, -2.98], ["Sb", -3.0, 2.98, 0.06], ["Sb", -3.0, -3.0, -0.01], ["Sb", 0.01, -3.01, 3.0], ["Sb", -3.01, 0.02, 3.0]]}}}, "notes": {"on all the methods": ["Charges from +1 to −3 were calculated, in a supercell of 54 atoms whose images lie 13.1 Å apart. There, at one mean-value k-point, away from Γ, VASP relaxed 25 defect structures with PBEsol, and then, with r²SCAN+rVV10, the best at each charge that the defect held. A relaxation stops, often at its first step in the second functional, once it is predicted to gain under 4 meV more in the first or 8 meV in the second (16 after its first step), and that gain is counted. One that runs out of steps may have up to 50 meV left. The size correction (after Kumagai and Oba) uses a static permittivity of 11.5. Of the structures in PBEsol, 8 began from random distortions, at charges of −1 and −2. Where PBEsol left other forms near the best there, the lowest few were relaxed in r²SCAN+rVV10 too. Last, one in PBEsol began from the best structure of a nearby charge. That stage found no clearly lower state that is counted.", "Only the nearest neighbours are listed, so longer bonds may be left out.", "Every value leaves out spin–orbit coupling, which in r²SCAN+rVV10 narrows the host's gap by 0.21 eV (14%).", "The host was relaxed with its symmetry kept. On a coarser k-mesh that both codes took, VASP's gap with the supercell's PAW files differs from our DFT code's in HSE06 by +0.052 eV (+3.0%), and in DD-RSH-CAM by +0.204 eV (+11.4%). The conduction-band bottom is set by our DFT code's gap, so depths below it from VASP's cells would change by as much against VASP's own.", "DD-RSH-CAM's share of exact exchange comes from the electronic permittivity in r²SCAN, and wasn't made self-consistent. Fitted to the screening in the random-phase approximation on r²SCAN's bands, its inverse range is 1.14 Å⁻¹.", "The search can still miss a lower structure. In 91 settled defects of a random sample, twelve further random starting structures at each charge that they held lowered the least energy at some Fermi level by over 0.1 eV in 11, in r²SCAN's first supercell. The median of those falls was 0.4 eV (17% of the gap), and the largest 1.9 eV. Counting unstable charges too, 27 of 424 states fell by over 0.1 eV. This record's values include no such further random structures.", "To scale any error here, 0.1 eV is 5.7% of this crystal's gap in HSE06. The tests and other runs of ours that the methods' notes cite mostly used earlier builds of the programs."], "on r²SCAN+rVV10": ["Aligned by the mean electrostatic potential, HSE06's valence-band top lies 0.26 eV below r²SCAN+rVV10's, and its conduction-band bottom 0.07 eV above r²SCAN+rVV10's, whose gap is 1.42 eV with the supercell's settings. Unless it is said below, a deep level stays put while those edges move, so its depth changes by that edge's shift.", "With r²SCAN+rVV10, VASP also relaxed the states that are stable or nearly so in a larger supercell, of 128 atoms whose images lie 17.4 Å apart, and corrected them likewise. That changed their energies by −0.33 eV at −1 and −0.27 eV at −2. In that cell they and the perfect crystal were last relaxed with four k-points in place of one, which by itself changed their energies by up to 0.01 eV, except that a state with a trapped or a widely spread carrier kept one, and takes that change from a state without it. The results include those changes, while the structures are the first cell's. Any other charge takes the change of the nearest one that was repeated. Counting from the valence-band top, the first cell alone gave (0/−1) shallow, about 0.055 eV from the valence-band top by a hydrogen-like model. A still larger cell might move the formation energy by up to as much again, either way.", "The level (0/−1) is shallow: no deeper state of its hole was found by a search that began in PBEsol, and a hydrogen-like model with a calculated band mass of 0.54 free-electron masses binds it by roughly 0.055 eV.", "At a charge of −1, it has 4 Al at 2.06 Å, where Sb had 4 Al at 2.67 Å.", "With the Fermi level at the valence-band top, the formation energy is 4.32 eV at a charge of +1 and 6.96 eV at −3. By these runs those charges are never stable, and in a larger cell the defect may not keep them.", "At a charge of −2, where it isn't stable, the last carriers may be the band's own, which only so small a cell holds near the defect.", "The chemical potentials rest on energies at 0 K in r²SCAN+rVV10, by our DFT code, of the elements, the host and any competing phases, each relaxed within its symmetry and searched for lower magnetic states in small cells. Those phases were picked from lists of known and predicted crystals by earlier calculations and learned potentials' estimates, so one may have been missed. Unmeasured cells that seem to be only the host with a little of the guest weren't counted."], "on HSE06": ["Our DFT code then relaxed the perfect cell and five of the defect's structures in HSE06, on the same lattice but without dispersion forces. The perfect cell's atoms hardly moved. The valence-band top is the perfect cell's highest level, moved by HSE06's step from its k-point to the true top, and the gap of 1.8 eV is HSE06's by our DFT code.", "At each structure's end our DFT code searched for a lower electronic state, with the net spin free. The atoms were held in that search, so it can miss a state that is lower only once they have moved. For the states that count it found none more than 0.03 eV lower.", "With r²SCAN+rVV10, VASP also relaxed the states that are stable or nearly so in a larger supercell, of 128 atoms whose images lie 17.4 Å apart, and corrected them likewise. That changed their energies by −0.33 eV at −1 and −0.27 eV at −2. In that cell they and the perfect crystal were last relaxed with four k-points in place of one, which by itself changed their energies by up to 0.01 eV, except that a state with a trapped or a widely spread carrier kept one, and takes that change from a state without it. HSE06 wasn't run in that cell, and its energies at those charges are given the same changes. Any other charge takes the change of the nearest one that was repeated.", "As the Fermi level rises through the gap, the defect's charge goes from 0 to −1. (0/−1) is shallow: no deeper state of its hole was found, and a hydrogen-like model with a calculated band mass of 0.54 free-electron masses binds it by roughly 0.055 eV. No positive state was found to be stable in the gap.", "Counting from the valence-band top, the study from r²SCAN+rVV10's energies, in the same gap, has (0/−1) shallow, about 0.055 eV from the valence-band top by a hydrogen-like model.", "At a charge of −1, it has 4 Al at 2.07 Å, where Sb had 4 Al at 2.67 Å.", "In HSE06 some of the charge is in a band at a charge of 0, so that state is left out.", "The defect's own relaxation in HSE06 gained 0.01 eV at +1, 0.01 eV at −1, 0.01 eV at −2 and 0.00 eV at −3.", "These further numbers aren't settled. A state at a charge of 0 isn't counted, since some of the charge is in a band. If it is counted, then by HSE06's own states, at +1, 0, −1, −2 and −3, (0/−1) lies 0.17 eV above the valence-band top. The energy of so spread a hole depends on the cell. At its one k-point, the perfect crystal's highest filled level lies 0.14 eV below the valence-band top, and the hole gains up to 0.08 eV by exchange with itself.", "A shallow level's depth isn't the hybrid's own, since the model takes the mass and permittivity that the study in r²SCAN used."], "on DD-RSH-CAM": ["Our DFT code then relaxed the perfect cell and five of the defect's structures in DD-RSH-CAM, on the same lattice but without dispersion forces. The perfect cell's atoms hardly moved. The valence-band top is the perfect cell's highest level, moved by DD-RSH-CAM's step from its k-point to the true top, and the gap of 1.8 eV is DD-RSH-CAM's by our DFT code. DD-RSH-CAM's share of exact exchange falls from 100% at short range to 10% at long range, which is the inverse of the crystal's electronic permittivity, and is half way between at 0.4 Å.", "At each structure's end our DFT code searched for a lower electronic state, with the net spin free. The atoms were held in that search, so it can miss a state that is lower only once they have moved. For the states that count it found none more than 0.03 eV lower.", "With r²SCAN+rVV10, VASP also relaxed the states that are stable or nearly so in a larger supercell, of 128 atoms whose images lie 17.4 Å apart, and corrected them likewise. That changed their energies by −0.33 eV at −1 and −0.27 eV at −2. In that cell they and the perfect crystal were last relaxed with four k-points in place of one, which by itself changed their energies by up to 0.01 eV, except that a state with a trapped or a widely spread carrier kept one, and takes that change from a state without it. DD-RSH-CAM wasn't run in that cell, and its energies at those charges are given the same changes. Any other charge takes the change of the nearest one that was repeated.", "As the Fermi level rises through the gap, the defect's charge goes from 0 to −1. (0/−1) is shallow: no deeper state of its hole was found, and a hydrogen-like model with a calculated band mass of 0.54 free-electron masses binds it by roughly 0.055 eV. No positive state was found to be stable in the gap.", "Counting from the valence-band top, the study from r²SCAN+rVV10's energies, in HSE06's gap of 1.8 eV, has (0/−1) shallow, about 0.055 eV from the valence-band top by a hydrogen-like model.", "At a charge of −1, it has 4 Al at 2.06 Å, where Sb had 4 Al at 2.67 Å.", "In DD-RSH-CAM some of the charge is in a band at a charge of 0, so that state is left out.", "The defect's own relaxation in DD-RSH-CAM gained 0.01 eV at +1, 0.00 eV at −1, 0.01 eV at −2 and 0.00 eV at −3.", "These further numbers aren't settled. A state at a charge of 0 isn't counted, since some of the charge is in a band. If it is counted, then by DD-RSH-CAM's own states, at +1, 0, −1, −2 and −3, (0/−1) lies 0.25 eV above the valence-band top. The energy of so spread a hole depends on the cell. At its one k-point, the perfect crystal's highest filled level lies 0.14 eV below the valence-band top, and the hole gains up to 0.16 eV by exchange with itself.", "A shallow level's depth isn't the hybrid's own, since the model takes the mass and permittivity that the study in r²SCAN used."]}, "run_times": ["HSE06 single point, with a search for lower states, in our DFT code (54 atoms): 16 s on one H200.", "HSE06 relaxation, with a search for lower states, in our DFT code, 6 runs (54 atoms): 9 to 24 s each on one H200.", "HSE06 band edges of the host in our DFT code (2 atoms): 7 s on 16 vCPUs (AMD EPYC).", "DD-RSH-CAM single point, with a search for lower states, in our DFT code (54 atoms): 20 s on one H200.", "DD-RSH-CAM relaxation, with a search for lower states, in our DFT code, 6 runs (54 atoms): 15 to 36 s each on one H200.", "DD-RSH-CAM band edges of the host in our DFT code (2 atoms): 8 s on 16 vCPUs (AMD EPYC).", "HSE06 single point of a reference in our DFT code, 2 runs (2 to 4 atoms): 16 to 23 s each on 8 vCPUs (AMD EPYC).", "r²SCAN+rVV10 single point, with a search for lower states, in our DFT code, 2 runs (54 atoms): 83 to 95 s each on 8 vCPUs (Intel Xeon).", "r²SCAN+rVV10 single point of a reference in our DFT code, 2 runs (2 to 4 atoms): 4 to 18 s each on 8 vCPUs (AMD EPYC, Intel Xeon)."]}